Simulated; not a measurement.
{"formula": "PbZrO3", "space_group": "Pbam", "property": "point defect", "of": {"defect": "Pb on Zr's site"}, "method": {"name": "DD-RSH-CAM supercell at one k-point, with the atoms relaxed from where r²SCAN left them after a search in PBEsol, and corrected for its size, with r²SCAN's changes of energy in a larger supercell of 160 atoms", "program": "VASP 6.6.1, with our DFT code for the band gap and the permittivities, and pydefect 0.10.1 for the correction", "known_error": "This sort of defect wasn't checked systematically, but donors' levels deeper than 0.1 eV were 0.4 eV from measured ones on average, and anion vacancies' 0.2 eV; those tests had no larger supercell and no relaxation in the hybrid."}, "notes": ["Charges from +2 to −4 were calculated, in a supercell of 80 atoms whose images lie 10.1 Å apart. There, at one mean-value k-point, away from Γ, VASP relaxed 65 defect structures with PBEsol, and then, with r²SCAN, the best at each charge that the defect held. A relaxation stops, often at its first step in the second functional, once it is predicted to gain under 4 meV more in the first or 8 meV in the second, and that gain is counted. One that runs out of steps may have up to 50 meV left. The size correction (after Kumagai and Oba) uses a static permittivity of 45 to 153 by axis.", "An electron that might trap itself beside it wasn't sought. This Pb has no valence electron left to give once the defect's charge is 0, so at +2 the further holes are on the host's atoms. Only the nearest neighbours are listed, so longer bonds may be left out.", "The remaining notes are on the crystal's structure and ground state.", "The gap in r²SCAN is typically 20 to 30% too narrow, by our tests.", "With spin–orbit coupling a gap in r²SCAN is usually too narrow, so it needn't be nearer the real one than the gap without."], "caution": "Some of these results are doubtful; see the notes after them.", "values": {"host_band_gap_eV": 4.38, "stable_charges": null, "transition_levels": [{"charges": "+2/+1", "above_valence_band_eV": null, "below_conduction_band_eV": null}, {"charges": "+1/0", "above_valence_band_eV": null, "below_conduction_band_eV": null}, {"charges": "0/-2", "above_valence_band_eV": 2.47, "below_conduction_band_eV": 1.9}]}, "structure": {"cell": {"a": 5.917, "b": 11.825, "c": 8.221}, "sites": [["Pb", "4g", 0.2027, 0.1302, 0], ["Pb", "4h", 0.1936, 0.1243, 0.5], ["Zr", "8i", 0.2397, 0.3762, 0.2504], ["O", "4e", 0, 0, 0.2964], ["O", "4f", 0, 0.5, 0.269], ["O", "4g", 0.1987, 0.9031, 0], ["O", "4h", 0.2233, 0.8444, 0.5], ["O", "8i", 0.0328, 0.2383, 0.2205]], "relaxed_in": "r²SCAN", "starting_structure": "a measured one from the Crystallography Open Database"}, "ground_state": {"method": "r²SCAN", "program": "our DFT code", "energy_above_hull_meV_per_atom": 34, "magnetic_order": "none"}, "notes_on_the_results": {"notes": ["VASP then relaxed the perfect cell and eight of the defect's structures in DD-RSH-CAM, on the same lattice. The perfect cell's atoms moved by up to 0.09 Å, which gained 0.22 eV, and the defect's structures were given the same moves beforehand. The valence-band top is the perfect cell's highest level, moved by r²SCAN's step from its k-point to the true top. The gap of 4.38 eV is DD-RSH-CAM's by our DFT code on r²SCAN's structure, plus the 0.04 eV by which relaxing widened it at the cell's k-point. These values leave out spin–orbit coupling, which narrows the ground state's gap by 0.29 eV. DD-RSH-CAM's share of exact exchange falls from 100% at short range to 18% at long range, which is the inverse of the crystal's electronic permittivity, and is half way between at 0.4 Å. Where a band edge is made of d levels whose shell isn't full, DD-RSH-CAM's gap can be far too wide: by 1 to 3 eV in the monoxides from MnO to NiO (Liu et al., 2020, J. Phys.: Condens. Matter 32, 015502). In our tests it is 0.7 eV too wide in TiO₂, whose shell is empty, and in LiCoO₂, whose cobalt has no moment, it is 6.5 eV where HSE06 gives 4.2.", "The study in r²SCAN has these doubts. A hole traps itself beside it by 0.33 eV, and in the perfect crystal by perhaps 0.29 eV, so the defect hardly binds it, and the energy and levels at a charge of +1 aren't counted. The hybrid started only from its structures, so a level beside a charge of +1 isn't settled here either.", "With r²SCAN, VASP also relaxed the states that are stable or nearly so in a larger supercell, of 160 atoms whose images lie 14.4 Å apart, and corrected them likewise. That changed their energies by +0.02 eV at +1, −0.01 eV at 0, −0.08 eV at −1, −0.19 eV at −2, −0.18 eV at −3 and +0.17 eV at −4. DD-RSH-CAM wasn't run in that cell, and its energies at those charges are given the same changes.", "As the Fermi level rises through the gap, the defect's charge seems to go from +2 to +1, then 0, then −2. (+2/+1) isn't settled, and came out 0.50 eV above the valence-band top and 3.88 eV below the conduction-band bottom. (+1/0) isn't settled, and came out 0.56 eV above the valence-band top and 3.81 eV below the conduction-band bottom. (0/−2) lies 2.47 eV above the valence-band top and 1.90 eV below the conduction-band bottom. It takes more than one electron at once (negative U), and there the charge −1 lies 0.43 eV higher.", "Counting from the valence-band top, the study from r²SCAN's energies, in HSE06's gap of 3.9 eV, has (+1/0) at 0.33 eV; (0/−2) at 2.00 eV. That puts (+1/0) 3.53 eV and (0/−2) 1.86 eV below HSE06's conduction-band bottom. That study's energy at a charge of +1 isn't plain r²SCAN's, whose self-interaction tends to spread a carrier. The trapped hole's energy is taken from its orbital, as calculated in the same structure without that carrier. Not all of that study's levels are settled.", "At a charge of 0, it has 6 O at 2.10 to 2.24 Å, where Zr had 6 O at 2.02 to 2.23 Å. At a charge of +1, with one unpaired electron and 85% of the atoms' spin on three O and one Pb, it has 6 O at 2.10 to 2.24 Å, where Zr had 6 O at 2.02 to 2.23 Å. At a charge of −2, it has 6 O at 2.36 to 2.54 Å, where Zr had 6 O at 2.02 to 2.23 Å. At a charge of +2, it has 5 O at 2.01 to 2.14 Å, where Zr had 6 O at 2.02 to 2.23 Å (of which 1 O is now 2.50 Å away), and lies 0.3 Å off the site, and one O atom has moved 1.4 Å off its site, and two O have formed a bond of 1.45 Å.", "At a charge of −4 it can rearrange, but the best such structure that was found misses being stable by 0.24 eV where it comes nearest: it has 6 O at 2.33 to 2.54 Å, where Zr had 6 O at 2.02 to 2.23 Å, and lies 0.3 Å off the site, and 2 O atoms have moved 0.7 to 0.8 Å off their sites.", "The defect's own relaxation in DD-RSH-CAM gained 0.23 eV at +2, 0.08 eV at +1, 0.02 eV at 0, 0.17 eV at −1, 0.15 eV at −2, 0.18 eV at −3 and 0.19 eV at −4. With self-interaction taken out, the study in r²SCAN traps a hole 0.33 eV from the valence-band top, at a charge of +1. Methods can differ by half an eV or more on such a carrier, even on one structure.", "The following capture's numbers are only for information, and aren't settled, since one of its two states isn't counted as stable. At a charge of −1 the defect can capture an electron from the conduction-band bottom, which frees 2.34 eV. The atoms then move, by 4.7 amu^½ Å in mass-weighted distance, and give 1.24 eV to phonons, so the emission peaks at 1.10 eV. Of that relaxation, 0.34 eV is the correction for the cell's size, mostly for the ions' polarisation beyond it. The motion and its forces are only those within the cell. By the forces that set off that motion, the phonons' mean energy is 66 meV, and so the Huang–Rhys factor is 19. That makes the band 0.67 eV wide at half its height in the cold, and 0.73 eV at 300 K. The two states' parabolas cross 0.24 eV up, which is the classical barrier to capture without light. Any error in DD-RSH-CAM's gap passes into these energies. This capture is at the level (−1/−2), 2.04 eV above the valence-band top and 2.34 eV below the conduction-band bottom. That isn't among the levels above, since the state at a charge of −1 misses being stable by 0.43 eV where it comes nearest. In that state, with one unpaired electron and 75% of the atoms' spin on one Pb and three O, it has 6 O at 2.20 to 2.43 Å, where Zr had 6 O at 2.02 to 2.23 Å.", "At a charge of −4 at least one starting structure didn't settle, or rearranged the whole cell, and is left out.", "The remaining notes are on the crystal's structure and ground state.", "The ground state's band edges weren't searched for again with spin–orbit coupling, so its gap with that may be too wide."]}, "run_times": {"this_property": ["Our DFT code, r²SCAN DFPT permittivity and Born charges with their ground state (40 atoms, 16 k-points, further k-points of its own for the field's response): 35 s on 16 vCPUs (AMD EPYC).", "Our DFT code, RPA@r²SCAN dielectric matrix at one q-point with its ground state (40 atoms, 2 k-points, 2,400 empty bands, 100 eV screening cutoff): 3.2 min on 16 vCPUs (AMD EPYC).", "Our DFT code, DD-RSH-CAM single point (40 atoms, 18 k-points): 2.2 min on 32 vCPUs (AMD EPYC).", "Our DFT code, DD-RSH-CAM's screened stand-in single point with band energies (40 atoms, 18 k-points, bands at 5 k-points): 4.5 min on 32 vCPUs (AMD EPYC).", "Our DFT code, r²SCAN single point (40 atoms, 16 k-points): 17 s on 4 vCPUs (AMD EPYC).", "Our DFT code, HSE06 single point with band energies (40 atoms, 18 k-points, bands at 5 k-points): 3.3 min on 32 vCPUs (AMD EPYC).", "Our DFT code, r²SCAN single point with band energies (40 atoms, 32 k-points, bands at 4 k-points): 9 s on 16 vCPUs (AMD EPYC).", "Our DFT code, r²SCAN DFPT Γ-point phonons, permittivity and Born charges with their ground state (40 atoms, 16 k-points, further k-points of its own for the field's response): 2.6 min on 16 vCPUs (AMD EPYC).", "Our DFT code, r²SCAN DFPT Γ-point phonons with their ground state (40 atoms, 72 k-points): 5.9 min on 16 vCPUs (AMD EPYC).", "pydefect, finite-size charge corrections, 88 runs: 2 to 7 s each on 4 vCPUs (AMD EPYC), summing to 4.3 min.", "Its runs, timed or not, include those on the perfect crystal, and the semilocal search for the defect's structures."]}}